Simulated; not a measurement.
{"formula": "Y8NiGa2", "space_group": "C2/m", "property": "a calculation that gave no result", "of": {"calculation": "a calculation of field gradients", "settings": {"element": "Ga", "spin_orbit": false}}, "method": {"name": "a calculation of field gradients, for the crystal as relaxed in r²SCAN", "program": "dft"}, "caution": "The crystal's structure or ground state is in some doubt; see the notes after the results.", "structure": {"cell": {"a": 18.564, "b": 4.913, "c": 6.59, "beta": 103.48}, "sites": [["Y", "4i", 0.089, 0, 0.4532], ["Y", "4i", 0.1531, 0, 0.9827], ["Y", "4i", 0.2896, 0, 0.6754], ["Y", "4i", 0.4756, 0, 0.2111], ["Ni", "2a", 0, 0, 0], ["Ga", "4i", 0.3148, 0, 0.2453]], "relaxed_in": "r²SCAN", "starting_structure": "a calculated one from the Alexandria database"}, "ground_state": {"method": "r²SCAN", "program": "dft", "energy_above_hull_meV_per_atom": 84, "magnetic_order": "antiferromagnetic"}, "notes_on_the_results": {"notes": ["The electrons settled in another state when they were calculated again.", "The remaining notes are on the crystal's structure and ground state.", "DFT often gives a metal weak moments that the real one lacks, so this one's may not be real."]}, "run_times": {"this_calculation": ["r²SCAN single point with electric field gradients, 3 runs (22 atoms, spin-polarised): from 2.2 min (180 k-points) to 6.8 min (400 k-points) on 16 vCPUs (AMD EPYC), summing to 12 min."]}}